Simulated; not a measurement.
{"formula": "Tl3TaSeS3", "space_group": "R3m", "property": "Bader charges", "method": {"name": "r²SCAN+rVV10, with Bader's analysis of the density", "program": "our DFT code", "known_error": "In our tests on over 100 crystals, our DFT code's and VASP's mean charges of an element differed by 0.01 e in the median, and by about 0.3 e at most, in perchlorates, where our DFT code's match a calculation with all the electrons."}, "notes": ["A Bader charge is not an oxidation state: in a salt it's usually smaller, and in an alloy it also counts how the atoms share the space.", "Our own script averages the atoms' charges, and gives any maximum of the density on a bond between two like atoms of a non-metal or metalloid to those atoms.", "The values leave out spin–orbit coupling.", "The remaining notes are on the crystal's structure and ground state.", "The gap in r²SCAN+rVV10 is typically 20 to 30% too narrow, by our tests.", "With spin–orbit coupling a gap in r²SCAN+rVV10 is usually too narrow, so it needn't be nearer the real one than the gap without."], "values": {"mean_charges_e": {"Tl": 0.6, "Ta": 1.99, "Se": -0.92, "S": -0.96}, "mean_basin_volumes_Å3": {"Tl": 29.7, "Ta": 14.8, "Se": 33.5, "S": 30.6}}, "structure": {"cell": {"a": 10.676, "c": 6.968}, "sites": [["Tl", "9b", 0.1558, 0.8442, 0], ["Ta", "3a", 0, 0, 0.6367], ["Se", "3a", 0, 0, 0.2886], ["S", "9b", 0.2187, 0.7813, 0.4196]], "relaxed_in": "r²SCAN+rVV10", "starting_structure": "a calculated one from the Open Quantum Materials Database"}, "ground_state": {"method": "r²SCAN+rVV10", "program": "our DFT code", "energy_above_hull_meV_per_atom": 0, "magnetic_order": "none"}, "run_times": {"this_property": ["Our DFT code, r²SCAN+rVV10 single point with Bader charges (8 atoms, 6×6×6 k-mesh): 30 s on 4 vCPUs (Intel Xeon)."]}}